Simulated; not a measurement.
{"kind": "the pinning of a ferroelectric domain wall by a point defect", "material": "ZrO₂", "phase": "the polar orthorhombic phase (Pca2₁), with its long axis a, its polar and spacer layers of oxygen stacked along b, and its polar axis c. Its non-polar parent is taken as the cubic fluorite", "condition": "on its own relaxed lattice", "wall": "180° wall on (010), with the tetragonal pattern kept and the polar layers in register", "domains": "B is A under the operation (−a,b,−c) about a cation's site of the cubic fluorite. The tetragonal pattern is the oxygen columns' alternating shift along a.", "route": "As the wall moves, each oxygen stays within its own tetrahedron of cations.", "defect": "La in place of Zr, with a charge of −1", "site": "at (0, 0, 0) of the non-polar parent's cell", "method": "Plane-wave PAW DFT at 0 K, with no applied field and no zero-point energy, in our DFT code, whose builds are named with the runs below. The main method is r²SCAN+rVV10, on whose forces the structures were relaxed. The periodic cell has 264 sites and two walls, and is 56 Å long. Its vectors are held at the clean cell's, midway through a step. The defect repeats every 7.3 Å along the wall, one to 54 Å², and every energy is for that area. A uniform background balances its charge, with no correction. Its images make a charged sheet, whose field can attract a wall that is more polarisable than a domain. One wall was put at 4 places, 5.1 Å apart. At each, the defect began on its own site, wherever the switching had carried that, and its diffusion wasn't searched. Deep in a domain the defect lies 16.5 Å or more from either wall. Each time DFT relaxed it, the learned potential PET-MAD then relaxed 11 shaken copies, and DFT tried the lowest other forms that it found, and those from the wall's other places, if any. PET-MAD also relaxed up to 8 starts each time with one nearby oxygen moved by about 1 Å. DFT tried up to three low forms from those, and any like forms from the other places, short of a hop, which lowered none of the structures. A wall's stated distance leaves out any slide or lean of under a fifth of a step. At its lowest place, the host's moves and any empty site count from a clean cell whose wall lies only about there, which can shift them by 0.1 Å or more. A climbing elastic band joins each place to the next. It began on the clean wall's path, and on another too where PET-MAD found a lower one from other orders of the moving rows. The values in r²SCAN, PBEsol, LDA and HSE06 are single points on the main method's structures, stretched to each one's own lattice, which tend to agree better than separate relaxations would. At this wall the LDA can favour the form halfway through a step, where it usually has no point. So its barriers, which count from a band's ends, can lie far under its highest climbs, as they did by 21 to 69% in three alloys that are rich in Zr. Our DFT code's energies are on a shifted 2×2×1 k-mesh, at a cutoff of 540 eV (510 in HSE06). Its search for lower electronic states was on for each of those points, which were closed shells, without spin.", "numerical_checks": "For 55 cases in AlN, GaN and ZnO, a cell of 1.5 or 2 times the area, with longer columns, changed 54 bindings by 0.012 eV on average (7% of their mean size, and 0.15 eV at most, though some under 0.04 eV rose by half or more), and one by 0.22 eV, or 46% (GaN's N vacancy with a charge of +3, which took another form in the wider cell). But the barrier through the defect, less the clean wall's, fell in 46 of the 47 that have one, on average by about 100% of its mean size, and in nine enough to change its sign. For three defects in PbTiO₃, at 2.25 times the area, those two changes were 27% and 87%. For six at HfO₂'s Pbca wall, at twice the area, they were 7% and 104%, and for a charged vacancy the second changed sign. At another of HfO₂'s (010) walls three bindings fell by 8 to 38%, most for a charged vacancy that had held the wall partway through a step. So barriers, and such bindings, hold only for the cell that is named. Other walls of fluorites, and the niobates, hadn't been compared so. In 16 cases VASP's bindings on the same structures differed by 4% on average. Three times as many shaken copies changed none of 15 defects in AlN, HfO₂ and PbTiO₃ by over 1 meV, but shakes can miss a lower form altogether. Only fluorites can have had such starts, and the method says if they did. ", "series": ["The 180° wall on (010), with the tetragonal pattern kept and the polar layers in register, moving so that each oxygen stays within its own tetrahedron of cations, in ZrO₂, on its own relaxed lattice, with a defect at (0, 0, 0) of the non-polar parent's cell, in a supercell of 264 sites, changing the defect", "The 180° wall on (010), with the tetragonal pattern kept and the polar layers in register, moving so that each oxygen stays within its own tetrahedron of cations, with La in place of a cation, with a charge of −1, at (0, 0, 0) of the non-polar parent's cell, in a supercell of 264 sites, changing the crystal"], "lab_check": "No measured wall energy, barrier or binding energy was found for HfO₂ or ZrO₂, so these values are unchecked. Of the first twelve 180° walls calculated in Hf₀.₅Zr₀.₅O₂, the main method's lowest is the one that is locally Pbca, which is the one that has been imaged (PMC8814215). That is a weak test, since earlier calculations agree. A preprint's line scans find more La at two of HfO₂'s walls than in the domains (arXiv:2603.15041), and our mark, set beforehand, was that La paired with a vacancy binds by over 0.05 eV at more than half of the walls. It does so at four of the six that were calculated, one of them by only 0.07 eV, and the other two give no binding, since the vacancy hops. That too is weak, as it tests only a sign, and our rule for telling a hop was settled after those runs.", "doubts": ["Some of these results are doubtful; see the notes after them."], "frame": "The wall lies in the xy plane, with the domain A above it and B below, and a step moves it upwards, so that B grows. From the non-polar parent, A's cations are shifted against its anions towards +x, and B's towards −x, and at a 90° wall both towards +z as well. A row is a line of atoms along x.", "meanings": "The binding energy is how far the lowest of the wall's places lies below the defect deep in the domain that it prefers. It's about zero or negative for a defect that repels the wall. The highest climb is the largest rise from any place to a later one as the wall passes, where steps beyond those calculated are taken to have the clean barrier.", "binding_energy_eV": {"r²SCAN+rVV10": 0.21, "r²SCAN": 0.205, "PBEsol": 0.242, "LDA": 0.279, "HSE06": 0.227}, "energy_deep_in_B_less_that_deep_in_A_eV": {"r²SCAN+rVV10": 0.0, "r²SCAN": 0.0, "PBEsol": 0.0, "LDA": 0.001, "HSE06": 0.0}, "clean_wall's_barrier_eV": {"r²SCAN+rVV10": 0.096, "r²SCAN": 0.056, "PBEsol": 0.098, "LDA": 0.174, "HSE06": 0.041}, "barrier_of_the_step_through_the_defect_upwards_and_downwards_eV": {"r²SCAN+rVV10": [0.161, 0.156], "r²SCAN": [0.127, 0.121], "PBEsol": [0.193, 0.158], "LDA": [0.283, 0.23], "HSE06": [0.132, 0.112]}, "highest_climb_to_pass_the_defect_upwards_and_downwards_eV": {"r²SCAN+rVV10": [0.306, 0.397], "r²SCAN": [0.261, 0.36], "PBEsol": [0.341, 0.402], "LDA": [0.454, 0.453], "HSE06": [0.267, 0.357]}, "agreement": "The methods agree on the sign of the defect's binding energy to the wall, and span 27% of the largest value. The methods agree on the sign of the barrier of the step through the defect, as the mean of its two directions, less the clean wall's, and span 23% of the largest value. The methods agree on the sign of the highest climb to pass the defect, in the harder direction, less the clean wall's barrier, and span 11% of the largest value.", "as_the_wall_passes": {"states": ["defect deep in A", "wall 8.6 Å below the defect", "top of band 1", "wall 1.3 Å below the defect", "top of band 2", "wall 3.7 Å above the defect", "top of band 3", "wall 8.8 Å above the defect", "defect deep in B"], "energies_eV": {"r²SCAN+rVV10": [0.0, 0.085, 0.187, -0.21, -0.049, -0.205, -0.039, -0.059, 0.0], "r²SCAN": [0.0, 0.043, 0.155, -0.205, -0.078, -0.199, -0.035, -0.054, 0.0], "PBEsol": [0.0, 0.08, 0.16, -0.242, -0.049, -0.207, -0.03, -0.056, 0.0], "LDA": [0.0, 0.172, 0.174, -0.279, 0.004, -0.226, -0.066, -0.066, 0.001], "HSE06": [0.0, 0.024, 0.13, -0.227, -0.095, -0.206, -0.035, -0.051, 0.0]}}, "in_r²SCAN+rVV10": {"clean_wall_energy_mJ_per_m2": 309, "single_domain": {"lattice_Å": {"a": 5.271, "b": 5.06, "c": 5.083}, "change_of_polarisation_as_the_wall_passes_by_Berry_phases_µC_per_cm2": 107.4}, "deep_in_A": {"La in place of Zr": {"distances_to_the_nearest_counter_ions_Å": [2.24, 2.31, 2.4, 2.41, 2.42, 2.44, 2.47, 3.01], "Bader_charge": 2.14}, "furthest_move_of_a_host_atom": "O, by 0.34 Å"}, "deep_in_B": {"La in place of Zr": {"distances_to_the_nearest_counter_ions_Å": [2.24, 2.31, 2.4, 2.41, 2.42, 2.44, 2.47, 3.01], "Bader_charge": 2.14}, "furthest_move_of_a_host_atom": "O, by 0.34 Å"}, "at_the_lowest_of_the_wall's_places": {"La in place of Zr": {"distances_to_the_nearest_counter_ions_Å": [2.3, 2.36, 2.36, 2.37, 2.46, 2.47, 2.48, 2.5], "Bader_charge": 2.14}, "furthest_move_of_a_host_atom": "O, by 0.31 Å"}}, "from_the_last_filled_level_to_the_first_empty_one_on_the_k-mesh_deep_in_A_deep_in_B_and_at_the_lowest_place_eV": {"about": "The charged sheet bends the bands across this cell, which can narrow these by 1 eV or more, and in a squat cell its images can widen them. So they're neither the crystal's gap nor a lone defect's level.", "r²SCAN+rVV10": [4.1, 4.1, 3.96], "HSE06": [5.16, 5.16, 5.01], "with_the_walls_and_no_defect": {"r²SCAN+rVV10": 4.56, "HSE06": 5.69}}, "structure_in_r²SCAN+rVV10": {"about": "The atoms within 3.9 Å of the defect at the lowest of the wall's places, in Å from it.", "atoms": ["La 0.000 0.000 0.000", "O -1.414 -1.277 1.294", "O -1.404 1.206 -1.463", "O 1.454 -1.223 -1.407", "O 1.283 1.232 1.558", "O 1.293 -1.665 1.265", "O 1.311 1.590 -1.359", "O -1.419 1.490 1.392", "O -1.287 -1.675 -1.328", "Zr 2.450 -0.196 2.526", "Zr 2.534 0.045 -2.581", "Zr -2.501 2.620 -0.044", "Zr -0.084 -2.633 2.490", "Zr -2.582 -0.039 -2.560", "Zr 2.559 2.592 0.041", "Zr -0.033 2.616 -2.556", "Zr -2.659 -0.197 2.517", "Zr -0.083 2.693 2.497", "Zr -2.524 -2.680 0.041", "O 0.679 -0.808 3.537", "Zr 0.030 -2.695 -2.529", "Zr 2.582 -2.652 -0.044"]}, "notes_on_the_results": {"doubts": ["At 1 of its places the flat wall was no minimum, and all or part of it moved with no barrier."]}, "run_times": ["r²SCAN+rVV10 relaxation of the unit cell in our DFT code, with starts or steps proposed by the learned potential PET-MAD, and its Berry phases (12 atoms): 42 s on 8 vCPUs (AMD EPYC).", "r²SCAN+rVV10 relaxations and elastic bands of a clean wall in our DFT code, with starts or steps proposed by the learned potential PET-MAD and a rough term for long-range fields (132 atoms): 6,799 s on 16 vCPUs (Intel Xeon).", "r²SCAN+rVV10 single points in our DFT code, with a search for lower electronic states, 3 runs (132 to 264 atoms): 1,105 to 8,685 s each on 16 vCPUs (Intel Xeon, Intel Xeon 6975P-C).", "r²SCAN+rVV10 relaxations and elastic bands of the clean wall in the defect's cell, in our DFT code, with starts or steps proposed by the learned potential PET-MAD (264 atoms): 3,686 s on 32 vCPUs (Intel Xeon).", "r²SCAN+rVV10 relaxations of the defect with the wall at one place, in our DFT code, with starts or steps proposed by the learned potential PET-MAD, 6 runs (264 atoms): 497 to 1,069 s each on 16 vCPUs (AMD EPYC, Intel Xeon).", "r²SCAN+rVV10 relaxations in our DFT code, where the defect's forms at the wall's places differed, from each other's: 12 s on 16 vCPUs (Intel Xeon).", "a search by the learned potential PET-MAD for forms of the defect with one anion moved far, and r²SCAN+rVV10 relaxations in our DFT code of any low ones, 6 runs: 15 to 177 s each on 16 vCPUs (AMD EPYC, Intel Xeon).", "r²SCAN+rVV10 elastic bands of one step of the wall, in our DFT code, with starts or steps proposed by the learned potential PET-MAD, 3 runs (264 atoms): 3,958 to 4,673 s each on 16 vCPUs (AMD EPYC, Intel Xeon).", "r²SCAN relaxation of the unit cell in our DFT code, with starts or steps proposed by the learned potential PET-MAD, and its Berry phases (12 atoms): 49 s on 8 vCPUs (AMD EPYC).", "r²SCAN single points in our DFT code, with a search for lower electronic states, 2 runs (264 atoms): 2,445 to 5,630 s each on 16 vCPUs (AMD EPYC 9755, Intel Xeon).", "PBEsol relaxation of the unit cell in our DFT code, with starts or steps proposed by the learned potential PET-MAD, and its Berry phases (12 atoms): 51 s on 8 vCPUs (AMD EPYC).", "PBEsol single points in our DFT code, with a search for lower electronic states, 2 runs (264 atoms): 599 to 1,020 s each on 16 vCPUs (Intel Xeon, Intel Xeon 6975P-C).", "LDA relaxation of the unit cell in our DFT code, with starts or steps proposed by the learned potential PET-MAD, and its Berry phases (12 atoms): 42 s on 8 vCPUs (AMD EPYC).", "LDA single points in our DFT code, with a search for lower electronic states, 2 runs (264 atoms): 465 to 842 s each on 16 vCPUs (AMD EPYC).", "HSE06 relaxation of the unit cell in our DFT code, with starts or steps proposed by the learned potential PET-MAD (12 atoms): 51 s on 8 vCPUs (AMD EPYC).", "HSE06 single points in our DFT code, with a search for lower electronic states, 2 runs (264 atoms): 11,315 to 11,415 s each on 32 vCPUs (AMD EPYC, Intel Xeon)."]}